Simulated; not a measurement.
{"material": "amorphous SiO₂/largely crystalline HfO₂ with an oxide layer of 50% C and 50% Ca", "family": "dipole layers between amorphous silica and largely crystalline hafnia", "design": {"dopant": "C", "codopant": "Ca", "share": 50}, "added_cations_1e14_per_cm2": {"C": 3.63, "Ca": 3.63}, "method": "Learned potentials made this structure. NEP89 quenched the two films, and PET-MAD relaxed them, and then, with every mass set to 25 u, melted the middle of the stack at 5000 K, held it at 3200 K for 4.5 ps, cooled it to 1400 K in 9 ps and then to 100 K, and relaxed it. r²SCAN in our DFT code at 500 eV (PAW, Γ point, dipole correction) then relaxed it for up to 12 steps, towards 0.12 eV/Å. Atoms tagged 0 stayed where the potentials put them, and those tagged 2 moved as one body. The undoped stacks' and crystalline oxides' values were calculated beforehand in our DFT code, with the same PAW files. A threshold shift is the vacuum step of a blank, which is the same stack with a layer of HfO₂, less this stack's. In trials with C alone, no chain of bonds joined the silica to the hafnia in 12 of 16 cells. The shift of such a cell is that of two separate faces with the oxide between them, and not of a bonded gate stack. About half of the carbon was free CO₂.", "check_against_measurements": {"summary": "This method missed its check against measured shifts twice. At first, against the stack with no layer, only three of La, Al, Y, Mg and Sc had the right sign, where four were asked. The blank was brought in after that, and Ti, Ta, Sr and three lanthanides were tried, the last with Y standing in for them in the melt. Differences between layers were then 0.32 V off (root mean square), where 0.25 was allowed and predicting no change gives 0.44. Against the blank, ten of the 11 shifts were too negative, and two of the three measured as positive weren't reproduced. The most negative shift was about twice the largest reported for it, and for the four new elements with negative measured shifts, differences were no better than predicting none. So the check supports a large change's direction, and not its size. Most measured doses are unknown, and two values are inferred from abstracts. The other elements, and the gap, thickness and energy, are unchecked.", "properties": {"threshold shift": {"bar": "missed, with differences between layers 0.32 V off, where 0.25 was allowed and predicting no change gives 0.44, and two of three measured positive shifts not reproduced", "least_change_taken_as_resolved": "0.75 V"}}}, "limits": "There is no silicon channel, gate metal or fixed charge, and the layer was put at the interface by hand. The potentials have no explicit long-range electrostatics. PET-MAD's energies favour large dipoles more than r²SCAN's do, so it probably exaggerates differences between layers. The slab's free faces can set its gap. The melt's height is fixed by an assumed volume for each oxide, which the added thickness mostly repeats.", "zero_of_the_shifts": "The blank only adds HfO₂ to HfO₂, which should shift nothing, yet its vacuum step lies 0.26 ± 0.05 V from that of the stack with no layer, for an unknown cause. So the zero of these shifts is unsure by about that much, and those from the blank were mostly more negative than the measured ones.", "cells": 124, "threshold_shift_V": {"mean": -0.777, "standard_error": 0.092}, "added_thickness_angstrom": {"mean": 2.792, "standard_error": 0.031}, "slab_gap_r2SCAN_plus_HSE06_opening_eV": {"mean": 4.893, "standard_error": 0.059}, "energy_per_cation_from_crystalline_oxide_eV": {"mean": -0.483, "standard_error": 0.035}, "single_cells_shifts_V": [0.1, 0.76, -1.84, -1.85, 0.48, -1.28, -1.17, -0.18, 0.17, -0.13, -1.26, 0.18, -1.95, 0.04, -0.23, -2.01, -1.66, -0.59, -0.77, -3.26, -0.15, -1.4, -1.02, 0.68, 0.21, -1.34, -0.7, 0.12, -1.46, -0.74, -1.59, -1.16, -0.41, -1.78, -2.47, -1.04, 0.4, 0.45, -0.91, 0.17, -1.52, -0.62, -0.91, -0.32, -0.76, -0.49, 0.22, -0.61, -0.42, 0.04, 0.19, -0.7, -0.31, -0.59, -0.64, -1.74, -1.49, -0.75, -2.72, -1.38, -0.29, -2.19, -1.52, -0.43, -0.01, 0.22, 0.56, 2.02, -1.03, -1.7, 0.36, 1.95, -1.99, -0.73, -1.81, -1.92, -1.42, -0.71, 0.4, -0.0, -0.33, -0.12, -1.73, 0.23, -0.93, -0.58, -1.7, -2.24, -2.83, 0.26, -0.28, -0.67, -0.59, 0.22, -0.44, -2.57, -2.66, -0.01, -1.44, -4.82, -0.4, 0.15, -1.99, -0.85, -1.93, 0.21, -0.18, -1.64, -0.62, -0.68, 0.9, -0.28, -0.86, -1.59, -1.48, -0.28, 1.11, -0.07, -0.65, -0.09, -1.21, -1.88, -0.23, -2.18], "report": "Means over 124 cells, each ± its standard error. Learned potentials melted, quenched and relaxed them, and r²SCAN relaxed their middles further.\nLeft out: 3 because an atom of the melt reached an outer face; 1 because the gap was under 0.2 eV.\nThreshold shift from the blank: −0.78 ± 0.09 V. Single cells scatter by 1.03 V, with quartiles of −1.50, −0.66 and −0.06 V.\nThat is a dipole of −0.28 ± 0.03 D for each added cation, counted positive where the hafnia's side is positive.\nFrom the stack with no layer, the shift would be −0.52 ± 0.09 V. The check against measurements didn't settle which zero is better.\nFormal ionic charges on the same atoms, with no electronic screening, would give −0.91 ± 0.30 V from the blank.\nIn 4 of the cells, HSE06 at fixed atoms moves the shift by −0.03 ± 0.03 V. That isn't included.\nNo measured shift was compared for C.\nNo measured shift was compared for Ca.\nC: effective coordination number 2.6, with C–O bonds of 1.24 Å. Of its oxygens, 7% also bind Si and 40% Hf. Its depths have a standard deviation of 1.4 Å.\nCa: effective coordination number 4.9, with Ca–O bonds of 2.34 Å. Of its oxygens, 30% also bind Si and 54% Hf. Its depths have a standard deviation of 1.9 Å.\nAgainst the stack with no layer, Si–O–Si bridges change by +1.7 ± 0.2 a cell, and oxygens on just one Si by −3.2 ± 0.3. Against the blank, whose HfO₂ itself opens about two bridges, they change by +3.7 ± 0.2 and −7.3 ± 0.3.\nThickness added to the stack with no layer: +2.79 ± 0.03 Å. The melt was held 2.90 Å taller, by an assumed 39.9 Å³ for each added cation with its oxygen, so this thickness mostly repeats an input.\nGap of the whole slab: 4.89 ± 0.06 eV, against 5.09 in the blank. It is r²SCAN's mean of 3.86 eV, plus the 1.03 eV that HSE06 adds in 4 of the cells.\nIn r²SCAN the highest filled state lies 94% on O, with 29% in the two unmelted outer layers. In r²SCAN the lowest empty state lies 51% on O, 35% on Hf, 10% on Si, with 63% in the two unmelted outer layers. A state's shares are as our DFT code divides it among the atoms, and another division would give other shares.\nEnergy to take in a cation from CO₂ (space group 205, relaxed in r²SCAN in VASP) and CaO (space group 225, relaxed in r²SCAN in VASP): −0.48 ± 0.04 eV. It includes what the fast quench leaves in the glass.\nIn trials with C alone, no chain of bonds joined the silica to the hafnia in 12 of 16 cells. The shift of such a cell is that of two separate faces with the oxide between them, and not of a bonded gate stack. About half of the carbon was free CO₂.\nr²SCAN's root mean square force on the melted atoms was 0.25 eV/Å before it relaxed them. The largest force left in a cell has a median of 0.42 eV/Å, and is at most 7.29.", "run_times": ["melt and quench of 2 cells with the learned potential PET-MAD, 64 runs (164 atoms): 2,156 to 4,932 s each on 4 vCPUs (AMD EPYC, Intel Xeon).", "r²SCAN relaxation in our DFT code, 125 runs (164 atoms): 141 to 1,114 s each on 16 vCPUs (AMD EPYC, Intel Xeon).", "HSE06 single point in our DFT code, 4 runs (164 atoms): 451 to 696 s each on 16 vCPUs (AMD EPYC)."]}